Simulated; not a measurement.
{"formula": "KTl2F8", "space_group": "C2/m", "property": "Bader charges", "method": {"name": "r²SCAN, with Bader's analysis of the density", "program": "our DFT code", "known_error": "In our tests on over 100 crystals, our DFT code's and VASP's mean charges of an element differed by 0.01 e in the median, and by about 0.3 e at most, in perchlorates, where our DFT code's match a calculation with all the electrons."}, "notes": ["Sites are numbered by element in the order of the structure's list, and are given only where an element's atoms differ by 0.05 e or more.", "A Bader charge is not an oxidation state: in a salt it's usually smaller, and in an alloy it also counts how the atoms share the space.", "Our own script averages the atoms' charges, and gives any maximum of the density on a bond between two like atoms of a non-metal or metalloid to those atoms.", "The values leave out spin–orbit coupling.", "The remaining notes are on the crystal's structure and ground state.", "Where the moments lie on non-metals, the gap in r²SCAN can be far narrower than a hybrid functional's.", "r²SCAN can choose the wrong magnetic order, or give one to a crystal that really has none."], "caution": "The crystal's structure or ground state is in some doubt; see the notes after the results.", "values": {"mean_charges_e": {"K": 0.92, "Tl": 1.99, "F": -0.61}, "charges_of_unlike_sites_e": {"F1": -0.69, "F2": -0.4, "F3": -0.68}, "mean_basin_volumes_Å3": {"K": 18.7, "Tl": 13.7, "F": 13.5}}, "structure": {"cell": {"a": 6.755, "b": 10.896, "c": 4.203, "beta": 95.71}, "sites": [["K", "2a", 0, 0, 0], ["Tl", "4h", 0, 0.3095, 0.5], ["F", "4g", 0, 0.2534, 0], ["F", "4i", 0.4313, 0, 0.1914], ["F", "8j", 0.1983, 0.1345, 0.5352]], "relaxed_in": "r²SCAN", "starting_structure": "a calculated one from the Alexandria database"}, "ground_state": {"method": "r²SCAN", "program": "our DFT code", "energy_above_hull_meV_per_atom": 19, "magnetic_order": "ferromagnetic", "kind_of_order_is_decided_in_this_method": false}, "notes_on_the_results": {"notes": ["The remaining notes are on the crystal's structure and ground state.", "The magnetic order is undecided, since the lowest states are too close to rank with confidence."]}, "run_times": {"this_property": ["Our DFT code, r²SCAN single point with Bader charges (11 atoms, 288 k-points, spin-polarised): 13 s on 16 vCPUs (Intel Xeon)."]}}